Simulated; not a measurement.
{"formula": "Mn2P3", "space_group": "C2/m", "property": "magnetic ordering temperature, exchange couplings and magnons", "method": {"name": "r²SCAN linear response, with a classical Monte Carlo", "program": "The DFT code and UppASD 6.0.2"}, "notes": ["These values belong to the calculated collinear order, which may well not be the real one, and another order would have others.", "The spins are turned slightly, with all the electrons free to relax, and the energy is mapped on E = −Σ J e·e over pairs of unit vectors, so a positive J favours parallel spins.", "The model leaves out anisotropy, which can hold a collinear order against a small gain.", "The Curie–Weiss temperature is much rougher than an ordering temperature, and can have the wrong sign where couplings compete.", "A coupling's neighbours are the number of such pairs that an atom of its first site has, on average.", "An element's sites are numbered as they come in the structure.", "The remaining notes are on the crystal's structure and ground state.", "r²SCAN can give a metal moments that are too large, or that the real one lacks, and can choose the wrong order."], "caution": "Some of these results are doubtful; see the notes after them.", "structure": {"cell": {"a": 11.453, "b": 3.336, "c": 8.407, "beta": 122.47}, "sites": [["Mn", "4i", 0.1399, 0, 0.3583], ["Mn", "4i", 0.2462, 0, 0.1331], ["P", "4i", 0.0992, 0, 0.8197], ["P", "4i", 0.3813, 0, 0.4642], ["P", "4i", 0.396, 0, 0.8681]], "relaxed_in": "r²SCAN", "starting_structure": "a calculated one from the Alexandria database"}, "values": {"neel_temperature_K": null, "mean_field_temperature_K": null, "curie_weiss_temperature_K": 66, "model_keeps_the_order": false, "magnon_bandwidth_meV": null, "mean_spins_with_what_they_induce_μB": {"Mn1": 2.14, "Mn2": 1.81}, "chief_couplings": [{"pair": "Mn1–Mn2", "distance_Å": 2.75, "neighbours": 1, "spins": "parallel", "J_meV": 23.6}, {"pair": "Mn1–Mn2", "distance_Å": 4.1, "neighbours": 2, "spins": "opposed", "J_meV": 5.1}, {"pair": "Mn1–Mn2", "distance_Å": 4.12, "neighbours": 1, "spins": "opposed", "J_meV": -12.5}, {"pair": "Mn2–Mn2", "distance_Å": 2.83, "neighbours": 2, "spins": "opposed", "J_meV": -76.5}, {"pair": "Mn2–Mn2", "distance_Å": 3.34, "neighbours": 2, "spins": "parallel", "J_meV": 45.5}, {"pair": "Mn2–Mn2", "distance_Å": 4.82, "neighbours": 1, "spins": "opposed", "J_meV": 16.0}, {"pair": "Mn1–Mn1", "distance_Å": 2.89, "neighbours": 2, "spins": "opposed", "J_meV": -37.4}, {"pair": "Mn1–Mn1", "distance_Å": 3.34, "neighbours": 2, "spins": "parallel", "J_meV": 31.1}]}, "ground_state": {"method": "r²SCAN", "program": "dft", "energy_above_hull_meV_per_atom": 66, "magnetic_order": "antiferromagnetic"}, "notes_on_the_results": {"notes": ["In this calculation it is a metal.", "All of one atom's couplings add up to: Mn1 +186, Mn2 +232 meV. In such a sum each counts as positive where it favours this order. The model fades them out between 12 and 24 Å, and each sum is of the faded ones, though the chief couplings are given whole. In the model, parallel spins lie 94 meV per spin above this order, with the structure held.", "Cooled in UppASD, the model ends in a spiral or canted state, 10 meV per spin below this order. That gain is 8.9% of the cooled state's energy. In that state the Mn1–Mn2 pairs at 2.75 Å that are parallel in this order have a mean cosine of +0.21, and the Mn1–Mn2 pairs at 5.30 Å that are opposed in this order have a mean cosine of +0.11.", "In a classical Monte Carlo (UppASD) the cooled state orders at 514 K, against 1060 K in mean field. Since that state isn't the collinear order that was calculated, neither of its temperatures is given as a value. Couplings from small turns may not hold so far from the calculated order, so they suggest only that turning some spins would lower it.", "The response is on a k-mesh of 735 points, with a smearing of 0.1 eV.", "A metal's distant couplings converge slowly. In our test on 142 metals of up to 16 atoms, by the force theorem, a k-mesh 1.5 times as fine, with the couplings faded out by 36 Å, changed the mean-field temperature by a median 1%. It changed those stiffnesses and magnon speeds that we would give as values by a median 3%, and one in ten by over 14%, and it reversed the order's stability against small turns in 9 of the metals."]}, "run_times": {"this_property": ["r²SCAN single point (10 atoms, 108 k-points, spin-polarised, light settings): 12 s on 4 vCPUs (AMD EPYC).", "r²SCAN single point with exchange couplings (10 atoms, 735 k-points, spin-polarised): 18 min on 16 vCPUs (Intel Xeon).", "UppASD, classical Heisenberg Monte Carlo temperature scan with the model's ground state (4 spins and 3,422 couplings per cell, supercells of some thousands of spins): 9.1 min on 4 vCPUs (AMD EPYC).", "Together these used 5.5 vCPU-hours."]}}